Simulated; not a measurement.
{"formula": "Rb2LiNp3S8", "space_group": "P1", "property": "magnetic ordering temperature, exchange couplings and magnons", "method": {"name": "r²SCAN linear response, with a classical Monte Carlo", "program": "The DFT code and UppASD 6.0.2", "known_error": "Our tests had too few crystals with such spins to give its error."}, "notes": ["These values belong to the calculated collinear order, which may well not be the real one, and another order would have others.", "The spins are turned slightly, with all the electrons free to relax, and the energy is mapped on E = −Σ J e·e over pairs of unit vectors, so a positive J favours parallel spins.", "The response is on a k-mesh of 36 points, with 292 empty bands and a smearing of 0.05 eV.", "The Curie–Weiss temperature is much rougher than an ordering temperature, and can have the wrong sign where couplings compete.", "An element's sites are numbered as they come in the structure.", "The remaining notes are on the crystal's structure and ground state.", "A partly filled 5f shell has several states in r²SCAN, and a calculation can end in one that is up to 0.1 eV per atom above the lowest, with another gap and another ranking of the magnetic orders. An order of the 5f electrons can distort a crystal far more here than it really does: in our tests it strained a cubic one by 3.5%.", "The ground state's moments on neptunium are the spins alone, without the orbital moments that spin–orbit coupling brings. The real moments on neptunium, and their order, may be quite different, or they may vanish.", "r²SCAN puts the filled 5f levels of neptunium too high and the empty ones too low, so the real gap may be much wider than r²SCAN's.", "r²SCAN+rVV10 can choose the wrong magnetic order, or give one to a crystal that really has none."], "caution": "Some of these results are doubtful; see the notes after them.", "values": {"curie_temperature_K": null}, "structure": {"cell": {"a": 7.918, "b": 7.935, "c": 8.073, "alpha": 89.89, "beta": 75.87, "gamma": 60.13}, "sites": [["Rb", "1a", 0, 0, 0], ["Rb", "1a", 0.3159, 0.3434, 0.0037], ["Li", "1a", 0.1501, 0.4237, 0.5115], ["Np", "1a", 0.1657, 0.9172, 0.4884], ["Np", "1a", 0.6608, 0.4213, 0.4959], ["Np", "1a", 0.6608, 0.9169, 0.4963], ["S", "1a", 0.0424, 0.2246, 0.3148], ["S", "1a", 0.05, 0.7282, 0.3159], ["S", "1a", 0.2714, 0.108, 0.6741], ["S", "1a", 0.279, 0.6185, 0.6753], ["S", "1a", 0.5609, 0.7171, 0.3064], ["S", "1a", 0.5692, 0.2226, 0.3166], ["S", "1a", 0.7488, 0.6164, 0.6757], ["S", "1a", 0.7664, 0.1181, 0.6831]], "relaxed_in": "r²SCAN+rVV10", "starting_structure": "a calculated one from the Alexandria database"}, "ground_state": {"method": "r²SCAN+rVV10", "program": "dft", "energy_above_hull_meV_per_atom": 89, "magnetic_order": "ferromagnetic", "kind_of_order_is_decided_in_this_method": false}, "notes_on_the_results": {"notes": ["Because of the f moments of Np, none of the figures below is given as a value.", "In this calculation it is an insulator. Its spins are Np3 2.91, Np1 2.93 and Np2 2.15 μB, with what they induce around them. The moments on S1 (0.12 μB), S6 (0.14 μB), S4 (0.12 μB) and S7 (0.16 μB) count as induced, and not as spins. Spin–orbit coupling is left out, and the functional describes the f moments of Np badly, so what follows may be far from the truth.", "The chief couplings in meV, each with the first atom's number of such neighbours: Np3–Np2 +21.9 (1 at 3.93 Å), +18.2 (1 at 4.00 Å); Np3–Np1 +13.9 (1 at 3.94 Å), +11.9 (1 at 3.98 Å); Np1–Np2 +19.7 (1 at 3.95 Å), +16.4 (1 at 3.99 Å); Np2–Np2 −0.04 (2 at 8.07 Å).", "All of one atom's couplings add up to: Np3 +65.8, Np1 +61.7, Np2 +76.1 meV. The model fades them out between 7 and 14 Å, and each sum is of the faded ones, though the chief couplings are given whole.", "This order isn't quite stable in the model, but cooling it in UppASD finds nothing that is lower by a thousandth of its energy.", "In a classical Monte Carlo (UppASD) it orders at 98 K, against 264 K in mean field. In one direction its order has next to no stiffness, since its layers or chains are hardly coupled or since couplings cancel, and a lone layer or chain of such spins never quite orders. So the Monte Carlo's figure is only an estimate: the temperature at which the order spreads across the finite sample that was simulated, or across one of its layers. Whether and where the real crystal orders would depend on its anisotropy and on quantum fluctuations, which are left out. The Curie–Weiss temperature is +248 K for these classical spins.", "Magnons, by UppASD's linear spin-wave theory without anisotropy: their band is 98 meV wide, and some spins twist almost freely, at least in one direction, so no stiffness is given for the long waves.", "With the same couplings, quantum spins that all had one S would have mean-field and Curie–Weiss temperatures (S + 1)/S times as large as these classical ones. But the model's moments differ in size, and if the real spins do too, no such factor holds.", "The remaining notes are on the crystal's structure and ground state.", "The crystal's relaxation began in space group R3m with 14 atoms in the primitive cell, and didn't keep that symmetry.", "The magnetic order is undecided, since an order that lay near or below parallel spins in rougher runs has no final run on this structure."]}, "run_times": {"this_property": ["r²SCAN single point (28 atoms, 24 k-points, spin-polarised, light settings): 12 min on 16 vCPUs (Intel Xeon).", "r²SCAN single point with exchange couplings (28 atoms, 36 k-points, spin-polarised): 36 min on 32 vCPUs (Intel Xeon).", "UppASD, classical Heisenberg Monte Carlo temperature scan with the model's ground state and spin waves (6 spins and 232 couplings per cell, supercells of some thousands of spins): 96 s on 16 vCPUs (AMD EPYC).", "Together these used 23 vCPU-hours."]}}